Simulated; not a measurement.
{"formula": "Ba3InSe4Cl", "space_group": "I4/mcm", "property": "surface energy and band edges", "of": {"face": "(1 1 0)", "termination": "half a plane of Ba2Cl2, with 2 Se at 1.05 Å beneath it as cut"}, "method": {"name": "r²SCAN+rVV10 on a slab, with HSE06 for the band edges that are marked so", "program": "dft", "known_error": "In our tests on ten faces, ionisation energies were on average 0.4 eV off in HSE06 and 0.8 in r²SCAN, and up to 1.1 and 1.7 too low (MgO), and seven faces' affinities 0.3 and 0.4 eV off on average, and up to 0.9 and 1.2; the surface energy is untested."}, "notes": ["The cut leaves half of one plane on each side, and a face that ends in a whole plane can have very different values.", "The cut breaks 13.1 Ba–Se (3.10 to 3.58 Å) and 6.6 Ba–Cl (3.24 to 3.79 Å) bonds per nm², for the two new faces together.", "The slab is bare and stoichiometric. A learned potential (PET-OMat) chose its cut and starting positions, from which r²SCAN+rVV10 relaxed it, with its middle held. A reconstruction may have been missed.", "The remaining notes are on the crystal's structure and ground state.", "The gap in r²SCAN+rVV10 is typically 20 to 30% too narrow, by our tests."], "caution": "Some of these results are doubtful; see the notes after them.", "structure": {"cell": {"a": 8.527, "c": 15.142}, "sites": [["Ba", "4a", 0, 0, 0.25], ["Ba", "8h", 0.1527, 0.6527, 0], ["In", "4b", 0, 0.5, 0.25], ["Se", "16l", 0.1627, 0.6627, 0.3575], ["Cl", "4c", 0, 0, 0]], "relaxed_in": "r²SCAN+rVV10", "starting_structure": "a measured one from the Crystallography Open Database", "slab": {"atoms": 54, "thickness_A": 18.1, "surface_cell": {"a": 9.68, "b": 9.68, "gamma": 102.9}}}, "values": {"surface_energy_J_per_m2": 0.59, "ionisation_energy_eV": 5.43, "electron_affinity_eV": 2.62, "ionisation_energy_hse06_eV": 5.72, "electron_affinity_hse06_eV": 2.42, "gap_at_face_eV": 2.81, "tensile_surface_stress_averaged_over_directions_N_per_m": 0.2, "outer_atoms_move_out_from_slab_middle_A": {"Cl": 0.97, "Ba": -0.47}}, "ground_state": {"method": "r²SCAN+rVV10", "program": "dft", "energy_above_hull_meV_per_atom": 0, "magnetic_order": "none"}, "notes_on_the_results": {"notes": ["Relaxing moves Cl atoms by up to 2.2 Å, so the values are of a face that has rearranged, and may no longer end as it was cut."]}, "run_times": {"this_property": ["The learned potential PET-OMat, first guess at the structure, which DFT may not use (18 atoms): 11 s on 4 vCPUs (AMD EPYC).", "The learned potential PET-OMat, screening and relaxations of candidate slabs, 3 runs (at most 128 atoms): from 2.2 min (1 face) to 8.8 min (12 faces) on 16 vCPUs (AMD EPYC), summing to 13 min.", "r²SCAN+rVV10 single point, 10 runs: from 12 s (36 atoms, 24 k-points) to 4.7 min (54 atoms, 42 k-points, cell with vacuum) on 16 vCPUs (Intel Xeon), summing to 15 min.", "r²SCAN+rVV10 single point, 4 runs: from 12 s (18 atoms, 36 k-points) to 84 s (36 atoms, 9 k-points, cell with vacuum) on 4 vCPUs, summing to 2.2 min.", "r²SCAN+rVV10 relaxation in a fixed cell (36 atoms, 4 k-points, cell with vacuum, 5 steps): 2.1 min on 4 vCPUs (Intel Xeon 6975P-C).", "r²SCAN+rVV10 relaxation in a fixed cell, 3 runs (cell with vacuum): from 48 s (54 atoms, 4 k-points, 5 steps) to 2.3 min (72 atoms, 2 k-points, 9 steps) on 16 vCPUs (Intel Xeon), summing to 5.2 min.", "r²SCAN+rVV10 relaxation in a fixed cell (54 atoms, 4 k-points, cell with vacuum, 8 steps): 6 s on one H100 GPU.", "r²SCAN+rVV10 single point with band energies, 2 runs (cell with vacuum): 5.8 min (54 atoms, 9 k-points, bands at 14 k-points) and 9.3 min (90 atoms, 6 k-points, bands at 12 k-points) on 16 vCPUs (Intel Xeon).", "r²SCAN+rVV10 single point with band energies (18 atoms, 16 k-points, bands at 1 k-point): 15 s on 4 vCPUs (Intel Xeon).", "HSE06 single point with band energies (18 atoms, 16 k-points, bands at 2 k-points): 36 s on 16 vCPUs (Intel Xeon).", "HSE06 single point, 2 runs (cell with vacuum): 67 s (36 atoms, 4 k-points) and 2.5 min (54 atoms, 2 k-points) on 16 vCPUs.", "Together these used 14 vCPU-hours and 6 s of an H100.", "These runs were for 4 cuts of its faces together."]}}